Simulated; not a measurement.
{"formula": "LaMg2Zn", "space_group": "Cmcm", "property": "plasma frequency and Fermi velocity", "method": {"name": "r²SCAN", "program": "The DFT code and BoltzTraP2 26.3.1", "known_error": "In our tests on 28 metals, its plasma frequencies missed the measured ones by 13% in the median and were mostly too high, most of all in the magnets Fe and FeSn, at 1.7 and 2.6 times the measured."}, "notes": ["BoltzTraP2 interpolated the bands from 460 irreducible k-points. The sums over the Fermi surface are at 300 K, without spin–orbit coupling. The plasma frequency is Drude's, unscreened. All electrons are taken to have one mean free path λ, which isn't calculated. Correlations that make electrons heavier are left out."], "caution": "The crystal's structure or ground state is in some doubt; see the notes after the results.", "values": {"plasma_frequency_eV": 3.4, "rms_fermi_velocity_1e5_m_per_s": 3.93, "resistivity_times_mean_free_path_1e-16_ohm_m2": 18.1, "lowest_plasma_frequency_eV": 2.85, "highest_plasma_frequency_eV": 3.84, "resistivity_times_mean_free_path_along_best_axis_1e-16_ohm_m2": 15.0, "resistivity_times_mean_free_path_along_worst_axis_1e-16_ohm_m2": 25.0}, "structure": {"cell": {"a": 4.66, "b": 10.826, "c": 7.846}, "sites": [["La", "4c", 0, 0.0638, 0.25], ["Mg", "8f", 0, 0.3533, 0.0558], ["Zn", "4c", 0, 0.7745, 0.25]], "relaxed_in": "r²SCAN", "starting_structure": "a calculated one from the Alexandria database"}, "ground_state": {"method": "r²SCAN", "program": "dft", "energy_above_hull_meV_per_atom": 37, "magnetic_order": "none"}, "notes_on_the_results": {"notes": ["The plasma frequency is 3.84 eV along a, 3.45 along b and 2.85 along c, with a root mean square of 3.40. On their own k-mesh, these sums have 0.71 states per eV and atom at the Fermi level.", "The resistivity times λ is 15.0 × 10⁻¹⁶ Ω m² along a, 16.9 along b and 25.0 along c, with a harmonic mean of 18.1.", "The remaining notes are on the crystal's structure and ground state.", "Another structure of this formula, one from Alexandria in space group F-43m, lies 5 meV per atom below the crystal."]}, "run_times": {"this_property": ["r²SCAN single point with band energies (8 atoms, 240 k-points, bands at 75 k-points): 30 s on 4 vCPUs (Intel Xeon).", "r²SCAN single point with band energies, 4 runs (8 atoms, 240 k-points): from 11 s (bands at 201 k-points) to 25 s (bands at 320 k-points) on 16 vCPUs, summing to 60 s.", "BoltzTraP2, band interpolation and Boltzmann transport, 3 runs (8 atoms, 6 bands): from 3 s (75 irreducible k-points) to 4 s (460 irreducible k-points) on 4 vCPUs (Intel Xeon), summing to 11 s.", "Together these used 19 vCPU-minutes."]}}